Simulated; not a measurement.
{"formula": "CoNiZn4", "space_group": "Cmmm", "property": "electric field gradients and quadrupole couplings", "method": {"name": "r²SCAN", "program": "our DFT code", "known_error": "In our tests on 74 crystals, none a known magnet or with a U, 83 quadrupole couplings lay typically 10% from the measured ones, but small ones can be far off, and in four salts with nearly degenerate d orbitals Fe's Mössbauer splittings were mostly 1.6 to 3 times too large."}, "notes": ["The gradients are for atoms at rest. Vzz is the tensor's principal value of largest size. A coupling is the size of eQVzz/h, for the isotope's tabulated quadrupole moment Q (Stone, IAEA, INDC(NDS)-0833, 2021). A site's number counts its element's sites in the structure's order.", "The gradient at Ni is less sure than the known error says. In our repeats of gradients over 0.3 × 10²¹ V/m² that passed our other checks, our DFT code's and VASP's sizes differed by over a quarter at 17 of 48 sites of Ni and 12 of 44 of Ir, against 4% of all others.", "The gradients are those of the magnetic state, whose order, uneven filling of the orbitals or slight distortion can give a site a gradient or an asymmetry that the structure's symmetry forbids. Where it makes a site's atoms differ, the largest is given. An NQR line leaves out the hyperfine field of that order, which would split it.", "The remaining notes are on the crystal's structure and ground state.", "r²SCAN puts the magnetic metals Cr, Fe and Co too low in energy beside many of their compounds, so one that has been made can seem unstable, most of all where that element is among its competing phases."], "caution": "Some of these results are doubtful; see the notes after them.", "structure": {"cell": {"a": 5.177, "b": 8.217, "c": 4.113}, "sites": [["Co", "2a", 0, 0, 0], ["Ni", "2b", 0.5, 0, 0], ["Zn", "4e", 0.25, 0.25, 0], ["Zn", "4h", 0.2484, 0, 0.5]], "relaxed_in": "r²SCAN", "starting_structure": "a calculated one from the Alexandria database"}, "values": {"sites": {"Co": {"Vzz_1e21_V_per_m2": 4.09, "asymmetry": 0.75, "Vzz_axis": "along c", "isotope": "59Co", "quadrupole_coupling_size_MHz": 41.5, "highest_NQR_line_MHz": 8.36}, "Ni": {"Vzz_1e21_V_per_m2": -3.26, "asymmetry": 0.52, "isotope": "61Ni", "quadrupole_coupling_size_MHz": 12.8, "highest_NQR_line_MHz": 6.66}, "Zn1": {"Vzz_1e21_V_per_m2": 9.97, "asymmetry": 0.67, "isotope": "67Zn", "quadrupole_coupling_size_MHz": 29.4, "highest_NQR_line_MHz": 8.22}, "Zn2": {"Vzz_1e21_V_per_m2": 9.25, "asymmetry": 0.82, "isotope": "67Zn", "quadrupole_coupling_size_MHz": 27.3, "highest_NQR_line_MHz": 7.44}}}, "ground_state": {"method": "r²SCAN", "program": "our DFT code", "energy_above_hull_meV_per_atom": 101, "magnetic_order": "antiferromagnetic", "kind_of_order_is_decided_in_this_method": false}, "notes_on_the_results": {"notes": ["At Co, a coarser mesh of k-points changes the gradient by 6%.", "By Löwdin's projections, Co's d orbitals hold 8.21 electrons, and dxy + dx²−y² − (dxz + dyz)/2 − dz² is +0.02, with z along the axis of Vzz. These counts move charge from anions to cations, so they compare only between sites with like neighbours, and to about 0.03 electron. A positive imbalance makes Vzz more positive, but uneven p orbitals, which aren't counted, often outweigh it.", "At Ni, Zn1 and Zn2, a coarser mesh of k-points may change the gradient by up to a quarter, or by 0.04 × 10²¹ V/m² where it is small.", "Where the asymmetry is near 1, Vzz's sign and axis say little.", "The remaining notes are on the crystal's structure and ground state.", "The magnetic order is undecided, since the lowest states are too close to rank with confidence. Only some starts reach its moments, and DFT often gives such a metal moments that the real one lacks, so this one's may not be real."]}, "run_times": {"this_property": ["Our DFT code, r²SCAN single point with electric field gradients, 3 runs (12 atoms, spin-polarised): from 85 s to 4.6 min (both of those: 480 k-points) on 16 vCPUs (AMD EPYC), summing to 7.6 min.", "Our DFT code, r²SCAN single point (12 atoms, 480 k-points, spin-polarised): 69 s on 16 vCPUs (AMD EPYC).", "Together these used 2.3 vCPU-hours."]}}